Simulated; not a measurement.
{"formula": "NaCeCuCl6", "space_group": "C2/c", "property": "orbital make-up of the electronic states", "method": {"name": "r²SCAN+rVV10, with Löwdin's projections of the states", "program": "our DFT code", "known_error": "In our tests on 61 crystals, our DFT code and VASP agreed within 0.05 eV on a centre and 1 point on a share nine times in ten, but another choice of orbitals often changes a share by 10 to 60% of itself, and typically moves a centre by 0.1 eV, or by 0.3 for an early metal's d and 0.7 for a metal's p."}, "notes": ["Our DFT code projects the states on free atoms' orbitals, made orthogonal by Löwdin's method, and our own script averages over energy, so counts and shares are approximate.", "A shell's centre is the mean energy of the middle 80% of its filled states, over all its element's atoms, and its marks are the means around their 10% and 90% points. Its count includes its share of the bonds, so a formally empty shell has one too.", "Energies are from the Fermi level, and states are counted down to −12 eV, or −17 for Ce 5d and Cl 3p. A shell may have gaps between its marks, so its centre is a mean and needn't be a level. Weight in a distant band can pull a mark far out, and the centre too.", "Densities of states are of both spins, and are converged to about 5%, except beside narrow peaks and in dips. Those at the Fermi level are averaged over about 0.1 eV, so beside a steep edge they take in its tail.", "The rest of the states lies in shells that aren't named, such as most elements' outer s, or in no orbital, as between the atoms. Most metals' empty p shells aren't projected on, so their neighbours' counts and shares take in part of that weight.", "The d shell of Ce is wide enough to take in part of the neighbours' states, so its weight in the filled states and at the Fermi level can be too high.", "These states are calculated without spin–orbit coupling, which would split Ce 4f.", "The remaining notes are on the crystal's structure and ground state.", "r²SCAN leaves the 4f electron of trivalent Ce at the Fermi level, which can make an insulator a metal. A partly filled 4f shell has several states in r²SCAN, and a calculation can end in one that is up to 0.1 eV per atom above the lowest. r²SCAN binds monovalent Cu in halides too weakly against divalent Cu and the metal, by 0.3 to 0.5 eV for each Cu atom in our tests against measurement. So it makes the real CuCl, CuBr and CuI unstable, and halides with less Cu too stable.", "Without a U, r²SCAN+rVV10 can turn an insulating oxide or halide with moments into a metal.", "r²SCAN+rVV10 can give a metal moments that are too large, or that the real one lacks, and can choose the wrong order."], "values": {"filled_shells": {"Ce 5d": {"electrons_per_atom": 1.7, "centre_eV": null, "lower_mark_eV": null, "upper_mark_eV": -2.5}, "Ce 4f": {"electrons_per_atom": 1.0, "centre_eV": -0.91, "lower_mark_eV": -3.1, "upper_mark_eV": 0.0}, "Cu 3d": {"electrons_per_atom": 9.5, "centre_eV": -2.22, "lower_mark_eV": -4.1, "upper_mark_eV": -1.0}, "Cl 3p": {"electrons_per_atom": 5.5, "centre_eV": -3.17, "lower_mark_eV": -4.5, "upper_mark_eV": -1.9}}, "states_at_the_fermi_level_per_eV_per_atom": 1.02, "mean_states_per_eV_per_atom_in_ranges_from_the_fermi_level": {"−1.5 to 0 eV": 0.29, "−0.3 to 0 eV": 0.34, "0 to 0.3 eV": 0.4, "0 to 1.5 eV": 0.66}, "shares_at_the_fermi_level_percent": {"Ce 4f": 54, "Cu 3d": 29, "Cl 3p": 15, "the rest": 1}, "states_at_the_fermi_level_per_eV_per_atom_of_its_element": {"Ce 5d": 0.037, "Ce 4f": 4.96, "Cu 3d": 2.65, "Cl 3p": 0.23}}, "structure": {"cell": {"a": 6.741, "b": 11.125, "c": 12.174, "beta": 92.76}, "sites": [["Na", "4a", 0, 0, 0], ["Ce", "4e", 0, 0.3301, 0.25], ["Cu", "4e", 0, 0.6706, 0.25], ["Cl", "8f", 0.1428, 0.4791, 0.8704], ["Cl", "8f", 0.1577, 0.1793, 0.8626], ["Cl", "8f", 0.1825, 0.1679, 0.3783]], "relaxed_in": "r²SCAN+rVV10", "starting_structure": "a calculated one from the Alexandria database"}, "ground_state": {"method": "r²SCAN+rVV10", "program": "our DFT code", "energy_above_hull_meV_per_atom": 70, "magnetic_order": "ferrimagnetic", "kind_of_order_is_decided_in_this_method": false}, "notes_on_the_results": {"notes": ["Part of Ce 5d lies far down, among the s bands, which pull its lower mark down to −15.4 eV, and can pull its centre too, which comes out at −5.40 eV, so neither is given as a value.", "Within 1.5 eV of the Fermi level the density of states, per eV and atom and averaged over about 0.1 eV, is highest (3.02) at the upper end of that range. Unaveraged, it is under 0.002, as in a gap or a very light band, from about +0.14 to +0.89 eV.", "The remaining notes are on the crystal's structure and ground state.", "The crystal's relaxation began in space group P-31c with 18 atoms in the primitive cell, and didn't keep that symmetry.", "The ground state's Fermi level lies less than 0.1 eV above a gap of about 0.7 eV, with 2 electrons between them for every 18 atoms, and about 0.1 eV below a gap of about 0.8 eV, with 2 holes between them for every 18 atoms."]}, "run_times": {"this_property": ["Our DFT code, r²SCAN+rVV10 single point with density of states, with its SCF unconverged (36 atoms, 72 k-points, 462-point k-mesh for the density of states, spin-polarised): 23 min on 16 vCPUs (Intel Xeon).", "Our DFT code, r²SCAN+rVV10 single point with density of states (36 atoms, 72 k-points, 462-point k-mesh for the density of states, spin-polarised): 40 min on 32 vCPUs (AMD EPYC).", "Together these used 28 vCPU-hours."]}}